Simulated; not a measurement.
{"formula": "CoSb2O6", "space_group": "P4_2/mnm", "property": "refractive index and optical absorption", "method": {"name": "r²SCAN+U by independent particles, moved to HSE06's gap, without excitons, local fields, phonons or spin–orbit coupling", "program": "dft", "known_error": "We have no test on magnets, and in our tests on 54 other crystals with direct gaps over 1.2 eV, it missed the refractive index measured below the gap by 3% on average."}, "notes": ["In a magnet one shift for all transitions is crude, and those within an ion's own shell, which colour many such crystals, are missing. If p, d or f levels of Sb form a band edge, spin–orbit coupling mixes them, which can brighten a weak or forbidden transition, though not one that parity forbids, and can shrink the spread between polarisations.", "The onsets share the error of HSE06's gap. In our tests on 44 magnetic insulators of 3d metals, HSE06 missed the measured gap, mostly an edge of absorption, by 0.7 eV on average, and was usually too wide.", "The remaining notes are on the crystal's structure and ground state.", "In our tests on oxides, the gap in r²SCAN with a U missed measured ones by 0.5 eV on average, and was about as often too wide as too narrow.", "r²SCAN+U can choose the wrong magnetic order, or give one to a crystal that really has none."], "caution": "Some of these results are doubtful; see the notes after them.", "structure": {"cell": {"a": 4.671, "c": 9.327}, "sites": [["Co", "2a", 0, 0, 0], ["Sb", "4e", 0, 0, 0.3322], ["O", "4f", 0.3105, 0.3105, 0], ["O", "8j", 0.3011, 0.3011, 0.3266]], "relaxed_in": "r²SCAN+U (U = 2.3 eV on Co)", "starting_structure": "a measured one from the Crystallography Open Database"}, "values": {"refractive_index_at_long_wavelengths": 2.02, "electronic_permittivity": 4.09, "refractive_index_at_589_nm": 2.08, "refractive_index_at_589_nm_by_polarisation": {"across c": 2.05, "along c": 2.14}, "birefringence_at_long_wavelengths": 0.093, "birefringence_at_589_nm": 0.089, "abbe_number": null, "onset_of_direct_absorption_at_1_per_μm_eV": 3.12, "onset_above_band_gap_eV": 1.25, "onset_of_direct_absorption_at_10_per_μm_eV": 4.27, "direct_absorption_at_589_nm_per_μm": 0.016, "efficiency_of_an_ideal_solar_cell_0.5_μm_thick_by_direct_absorption_percent": 4.2}, "ground_state": {"method": "r²SCAN+U", "program": "dft", "energy_above_hull_meV_per_atom": 0, "magnetic_order": "antiferromagnetic"}, "notes_on_the_results": {"notes": ["Every transition is moved up by 0.69 eV, which makes the least direct gap 1.87 eV, as in HSE06. That is also its band gap.", "The transition across r²SCAN+U's least direct gap is forbidden or nearly so: its Kane energy 2|p|²/m is under 0.01 eV. The first transition at that point whose mean Kane energy is 1 eV or more lies 1.51 eV higher.", "Direct absorption that is under 1 per μm, but can still matter in a thick piece, begins at the least direct gap of 1.87 eV.", "Some polarisation reaches 1 per μm at 3.06 eV, and at 3.23 eV all of them do, a spread of 0.17 eV. By axis, it is first reached at 3.07 eV across c and 3.23 eV along c.", "Up to 9 eV, the mean ε₂, smoothed, has a peak of 2.2 at 5.9 eV.", "Light of 589 nm lies above the direct gap, so the index there is the real part of a complex one, which we haven't tested and which can change fast with the wavelength. The mean index rises by 0.0541 from 656 to 486 nm, for an Abbe number of 20.0, which doesn't count, since the crystal absorbs at or near those wavelengths.", "Sunlight (AM1.5G) offers 17.8 mA/cm² above the band gap of 1.87 eV, of which a film 500 nm thick on a mirror, with no reflection at its front, absorbs 3.0. With only the radiative loss of a perfect absorber with that gap, a film's efficiency would be 4.2%."]}, "run_times": {"this_property": ["HSE06 single point (36 atoms, 45 k-points, spin-polarised): 9.3 min on 16 vCPUs (Intel Xeon).", "r²SCAN+U single point with independent-particle optics, 2 runs (36 atoms, 96 k-points, spin-polarised): 80 s (1 k-point for the optics, 65 empty bands) and 18 min (114 empty bands) on 16 vCPUs (AMD EPYC).", "Together these used 7.6 vCPU-hours."]}}